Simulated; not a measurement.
{"property": "hyperfine couplings of a paramagnetic defect, as ESR and ENDOR would see them", "host": "bulk hexagonal BN", "formula": "BN", "defect": "O on a site of N next to a vacancy of B", "symbol": "O_N–v_B", "charge": -1, "spin_S": "1/2", "method": "Every coupling is calculated by DFT, and not measured, in the plane-wave PAW program VASP 6.6.1 (a patched build), with the tensors as in Szász, Hornos, Marsman and Gali (Phys. Rev. B 88, 075202). Each is under its method's name: the screened hybrid HSE06; DD-PBE0, an unscreened hybrid with a share of 1/ε∞ = 0.262 of exact exchange (with ε∞ from r²SCAN in our DFT code); the meta-GGA r²SCAN; or the GGA PBEsol. With less exact exchange a trapped carrier tends to spread further. The cell has 168 sites, on the measured lattice (Wyckoff, Crystal Structures, volume 1, 1963), with the Γ point alone, a cutoff of 400 eV and the PAW files B, N and O. The starting structure and the spin came from an earlier search over sites, shapes and spins, in r²SCAN and HSE06 in our DFT code. HSE06 relaxed it at that spin, aiming at forces under 0.05 eV/Å. Each method was then made self-consistent at that one structure and spin, from HSE06's orbitals. The contact term includes VASP's perturbative term for the core's polarisation at B, N and O, which VASP finds with a GGA's potential in every method. The calculation is scalar-relativistic, with no spin–orbit coupling, and so has no g shift and no orbital term. It has no vibrations either. Nuclear spins, moments and abundances are from EasySpin's table, after Stone (IAEA INDC(NDS)-0658 and 0650).", "lab_check": "For nuclei other than transition-metal guests' own, the method passed its check against 73 measured couplings of 45 centres: HSE06's median error in a coupling's size was 7%, with 65 within 30%. DD-PBE0's was 7%, r²SCAN's 10% and PBEsol's 19%. HSE06's median error in 16 measured quadrupole couplings' sizes was 8%, and 58 of 71 centres had the point group of their source's model. Signs weren't checked, and many of the measured values were read from abstracts or from others' tables. Another 8 measured centres have no finished calculation.", "known_error": "In tests in HSE06 on a few centres, the largest coupling of the atom with the most spin changed by up to 7% in a cell twice as large (5 centres, in SiC, AlN, Si₃N₄ and HfO₂), by up to 3% with a higher cutoff and finer grids (9 centres), and by under 1% when relaxed further (10). In the first two of those tests, weaker couplings changed by up to 11% and 6%. All of those were at the Γ point. For five more centres in smaller cells of InGaZnO₄, In₂O₃ and ZnO, three of them at a mean-value point, the higher cutoff and finer grids changed none by over 4%. In narrower gaps the spin reaches further, and the errors are larger: for Se⁺ in Si, in PBEsol, 512 sites on a mesh changed the nearest Si's coupling by about 20%, and a weaker one by over a factor of two. Each PAW file was tested on a few small radicals or free ions, against all-electron X2C in PySCF in the same functional, with the coupling's operator by our own code. Each isotope below has VASP's error in a for the worst test with s-like spin, and for the worst with pure p or d spin, whose a comes from polarisation alone, where there was such a test. Those errors are percentages of the all-electron HSE06 value, and a positive one lies on the side away from zero. With p or d spin, much of r²SCAN's and PBEsol's difference from HSE06 in a is this error in the core's treatment, so b and the atoms' spins compare the functionals more fairly. The field gradients weren't tested in that way. Quadrupole couplings of B, Zn, Ga, Ge and In may be somewhat off. Searching 61 defects again, with three times the random moves, found a lower state at 7 of their 183 stable charges (4%).", "definitions": "Couplings are for H = S·A·I, with the state's whole spin S, and include the sign of the isotope's magnetic moment. The isotropic part a is the contact term. The axial part b is half of the dipolar principal value of largest size, so an axial tensor has a + 2b along its axis and a − b across it. At g = 2, 28.0 MHz splits a line by 1 mT. Vzz is the electric field gradient's principal value of largest size, and η is |Vxx − Vyy|/|Vzz|. In the methods other than HSE06, b and Vzz are from the principal values whose axes lie nearest to HSE06's. An atom's spin is the net spin, in electrons, of all the space that is nearer to it than to any other atom, so a vacancy's is shared among its neighbours. The parts by angular momentum are those within its PAW sphere, which misses much of a diffuse orbital and can take in some of a neighbour's. Places are in Å from the defect's middle. They and the axes are in the Cartesian frame of the primitive cell below. A small v is a vacancy.", "structure_in_HSE06": {"in_words": "One O lies on a 3-fold site of N, with 2 B at 1.36 to 1.37 Å. A 3-fold site of B is empty, 1.58 Å from the O.", "atoms_as_element_x_y_z_spin": ["O 0.68 -0.40 0.00 0.00", "B 1.81 0.36 0.00 0.00", "B 0.59 -1.76 0.00 0.00", "N -0.77 1.90 0.00 0.45", "N -2.03 -0.29 0.00 0.45"]}, "spin_on_all_atoms_by_element": {"HSE06": {"B": 0.01, "N": 0.99, "O": 0.0}, "DD-PBE0": {"B": 0.01, "N": 0.99, "O": 0.0}, "r²SCAN": {"B": 0.01, "N": 0.99, "O": 0.0}, "PBEsol": {"B": 0.04, "N": 0.96, "O": 0.0}}, "isotopes": {"¹⁷O": {"I": "5/2", "γ/2π_MHz/T": -5.774, "Q_barn": -0.0256, "natural_abundance_percent": 0.038, "tests_on_radicals": {"with s-like spin": {"all_electron_a_in_HSE06_MHz": -275, "VASP's_error_percent": {"HSE06": 3, "r²SCAN": 15, "PBEsol": 6}}, "with pure p spin": {"all_electron_a_in_HSE06_MHz": -58.8, "VASP's_error_percent": {"HSE06": 5, "r²SCAN": 69, "PBEsol": 19}}, "VASP's_error_in_b_in_HSE06_percent": 2}}, "¹⁴N": {"I": "1", "γ/2π_MHz/T": 3.078, "Q_barn": 0.02044, "natural_abundance_percent": 99.632, "tests_on_radicals": {"with s-like spin": {"all_electron_a_in_HSE06_MHz": 127, "VASP's_error_percent": {"HSE06": 2, "r²SCAN": 13, "PBEsol": 5}}, "with pure p spin": {"all_electron_a_in_HSE06_MHz": 26.2, "VASP's_error_percent": {"HSE06": 6, "r²SCAN": 67, "PBEsol": 22}}, "VASP's_error_in_b_in_HSE06_percent": 3}}, "¹¹B": {"I": "3/2", "γ/2π_MHz/T": 13.663, "Q_barn": 0.04059, "natural_abundance_percent": 80.1, "tests_on_radicals": {"with s-like spin": {"all_electron_a_in_HSE06_MHz": 375, "VASP's_error_percent": {"HSE06": 1, "r²SCAN": 2, "PBEsol": 4}}, "with pure p spin": {"all_electron_a_in_HSE06_MHz": -22.0, "VASP's_error_percent": {"HSE06": 99, "r²SCAN": -81, "PBEsol": 5}}, "VASP's_error_in_b_in_HSE06_percent": 2}}}, "about_the_shells": "No symmetry was imposed on the runs. The approximate point group has those of the crystal's operations that keep the nearby atoms within 0.07 Å (0.2 Å in a flexible network, if its bonds match), and the main spins and their couplings within 15%, in HSE06 or on a mesh if one was run. Spins and tensors are averaged over it, since the supercell and its k-point often have less symmetry than the defect. Where they split like nuclei by more than that, the group found is too low. A shell is the nuclei of one element that lie about as far from the defect's middle and whose principal values match within about 5% of the largest, by symmetry or by chance. Its values are their mean, and its place, neighbours and axis are those of one of them. Only the defect's own atoms, those with the most spin and the most strongly coupled are given, and none that lies nearly as close to the defect's image in the next cell. The values are for one frozen structure, whose spin can be gathered on fewer atoms than ESR finds. A real centre that hops or tunnels between like distortions shows their average, and one on another of the host's sites may differ.", "approximate_point_group": "C2v", "shells": [{"nucleus": "¹⁷O", "count": 1, "role": "the defect's own", "place_Å": "0.68 -0.40 0.00", "from_the_nearest_atom_with_the_most_spin_Å": 2.71, "neighbours": "2 B at 1.36 to 1.37 Å", "spin_on_each_atom": {"HSE06": 0.0, "DD-PBE0": 0.0, "r²SCAN": 0.001, "PBEsol": 0.002}, "spin_in_its_sphere_in_HSE06": {"s": -0.001, "p": -0.001}, "isotropic_a_MHz": {"HSE06": 6.73, "DD-PBE0": 6.95, "r²SCAN": 5.58, "PBEsol": 4.16}, "core's_part_of_a_in_HSE06_MHz": 0.0, "axial_b_MHz": {"HSE06": 0.27, "DD-PBE0": 0.26, "r²SCAN": 0.27, "PBEsol": 0.3}, "principal_values_in_HSE06_MHz": [7.26, 6.51, 6.41], "axis_of_b_in_HSE06": "0.00 0.00 1.00", "quadrupole_coupling_eQVzz/h_MHz": {"HSE06": 5.91, "DD-PBE0": 5.91, "r²SCAN": 5.92, "PBEsol": 5.83}, "η_in_HSE06": 0.87}, {"nucleus": "¹⁴N", "count": 2, "role": "the one with the most spin in HSE06", "place_Å": "-0.77 1.90 0.00", "neighbours": "2 B at 1.39 to 1.40 Å", "spin_on_each_atom": {"HSE06": 0.446, "DD-PBE0": 0.447, "r²SCAN": 0.442, "PBEsol": 0.425}, "spin_in_its_sphere_in_HSE06": {"s": 0.04, "p": 0.316}, "isotropic_a_MHz": {"HSE06": 101, "DD-PBE0": 102, "r²SCAN": 104, "PBEsol": 86.2}, "core's_part_of_a_in_HSE06_MHz": -21.5, "axial_b_MHz": {"HSE06": 22.1, "DD-PBE0": 22.1, "r²SCAN": 22.0, "PBEsol": 20.5}, "principal_values_in_HSE06_MHz": [145, 80.6, 77.5], "axis_of_b_in_HSE06": "0.08 1.00 0.00", "quadrupole_coupling_eQVzz/h_MHz": {"HSE06": -0.8, "DD-PBE0": -0.8, "r²SCAN": -0.79, "PBEsol": -0.87}, "η_in_HSE06": 0.79}, {"nucleus": "¹¹B", "count": 2, "place_Å": "-1.94 -1.68 0.00", "from_the_nearest_atom_with_the_most_spin_Å": 1.4, "neighbours": "3 N at 1.40 to 1.49 Å", "spin_on_each_atom": {"HSE06": 0.011, "DD-PBE0": 0.011, "r²SCAN": 0.01, "PBEsol": 0.015}, "spin_in_its_sphere_in_HSE06": {"s": 0.002, "p": 0.003}, "isotropic_a_MHz": {"HSE06": 9.22, "DD-PBE0": 9.17, "r²SCAN": 6.17, "PBEsol": 11.0}, "core's_part_of_a_in_HSE06_MHz": 0.05, "axial_b_MHz": {"HSE06": 5.24, "DD-PBE0": 5.25, "r²SCAN": 5.25, "PBEsol": 4.93}, "principal_values_in_HSE06_MHz": [19.7, 5.25, 2.71], "axis_of_b_in_HSE06": "-0.24 0.97 0.00", "quadrupole_coupling_eQVzz/h_MHz": {"HSE06": 3.41, "DD-PBE0": 3.43, "r²SCAN": 3.44, "PBEsol": 3.15}, "η_in_HSE06": 0.41}, {"nucleus": "¹¹B", "count": 2, "place_Å": "-3.22 0.43 0.00", "from_the_nearest_atom_with_the_most_spin_Å": 1.39, "neighbours": "3 N at 1.39 to 1.47 Å", "spin_on_each_atom": {"HSE06": -0.005, "DD-PBE0": -0.005, "r²SCAN": -0.006, "PBEsol": 0.001}, "spin_in_its_sphere_in_HSE06": {"s": -0.002, "p": -0.008}, "isotropic_a_MHz": {"HSE06": -8.4, "DD-PBE0": -8.65, "r²SCAN": -11.5, "PBEsol": -3.94}, "core's_part_of_a_in_HSE06_MHz": 1.69, "axial_b_MHz": {"HSE06": 3.33, "DD-PBE0": 3.33, "r²SCAN": 3.28, "PBEsol": 3.21}, "principal_values_in_HSE06_MHz": [-13.6, -9.83, -1.75], "axis_of_b_in_HSE06": "0.83 -0.56 0.00", "quadrupole_coupling_eQVzz/h_MHz": {"HSE06": 3.6, "DD-PBE0": 3.62, "r²SCAN": 3.64, "PBEsol": 3.34}, "η_in_HSE06": 0.38}, {"nucleus": "¹⁴N", "count": 2, "place_Å": "0.52 4.00 0.00", "from_the_nearest_atom_with_the_most_spin_Å": 2.47, "neighbours": "3 B at 1.44 to 1.49 Å", "spin_on_each_atom": {"HSE06": 0.021, "DD-PBE0": 0.02, "r²SCAN": 0.023, "PBEsol": 0.022}, "spin_in_its_sphere_in_HSE06": {"s": 0.003, "p": 0.015}, "isotropic_a_MHz": {"HSE06": 8.29, "DD-PBE0": 8.31, "r²SCAN": 9.23, "PBEsol": 8.34}, "core's_part_of_a_in_HSE06_MHz": -1.05, "axial_b_MHz": {"HSE06": 1.3, "DD-PBE0": 1.3, "r²SCAN": 1.41, "PBEsol": 1.38}, "principal_values_in_HSE06_MHz": [10.9, 6.99, 6.98], "axis_of_b_in_HSE06": "0.31 0.95 0.00", "quadrupole_coupling_eQVzz/h_MHz": {"HSE06": -0.14, "DD-PBE0": -0.15, "r²SCAN": -0.08, "PBEsol": 0.09}, "η_in_HSE06": 0.79}, {"nucleus": "¹⁴N", "count": 2, "place_Å": "-1.99 4.05 0.00", "from_the_nearest_atom_with_the_most_spin_Å": 2.47, "neighbours": "3 B at 1.43 to 1.47 Å", "spin_on_each_atom": {"HSE06": 0.018, "DD-PBE0": 0.018, "r²SCAN": 0.021, "PBEsol": 0.021}, "spin_in_its_sphere_in_HSE06": {"s": 0.003, "p": 0.014}, "isotropic_a_MHz": {"HSE06": 7.31, "DD-PBE0": 7.31, "r²SCAN": 8.11, "PBEsol": 7.6}, "core's_part_of_a_in_HSE06_MHz": -0.99, "axial_b_MHz": {"HSE06": 1.2, "DD-PBE0": 1.19, "r²SCAN": 1.32, "PBEsol": 1.31}, "principal_values_in_HSE06_MHz": [9.71, 6.13, 6.09], "axis_of_b_in_HSE06": "-0.22 0.98 0.00", "quadrupole_coupling_eQVzz/h_MHz": {"HSE06": -0.06, "DD-PBE0": -0.06, "r²SCAN": -0.08, "PBEsol": -0.14}}, {"nucleus": "¹¹B", "count": 2, "place_Å": "-3.21 -3.90 0.00", "from_the_nearest_atom_with_the_most_spin_Å": 3.8, "neighbours": "3 N at 1.44 to 1.46 Å", "spin_on_each_atom": {"HSE06": 0.003, "DD-PBE0": 0.003, "r²SCAN": 0.004, "PBEsol": 0.004}, "spin_in_its_sphere_in_HSE06": {"s": 0.001, "p": 0.002}, "isotropic_a_MHz": {"HSE06": 5.19, "DD-PBE0": 5.15, "r²SCAN": 5.85, "PBEsol": 5.85}, "core's_part_of_a_in_HSE06_MHz": -0.23, "axial_b_MHz": {"HSE06": 0.71, "DD-PBE0": 0.71, "r²SCAN": 0.78, "PBEsol": 0.76}, "principal_values_in_HSE06_MHz": [6.62, 4.56, 4.39], "axis_of_b_in_HSE06": "0.00 1.00 0.00", "quadrupole_coupling_eQVzz/h_MHz": {"HSE06": 3.68, "DD-PBE0": 3.7, "r²SCAN": 3.7, "PBEsol": 3.41}, "η_in_HSE06": 0.1}, {"nucleus": "¹¹B", "count": 2, "place_Å": "-3.23 4.77 0.00", "from_the_nearest_atom_with_the_most_spin_Å": 3.77, "neighbours": "3 N at 1.43 to 1.45 Å", "spin_on_each_atom": {"HSE06": 0.002, "DD-PBE0": 0.002, "r²SCAN": 0.002, "PBEsol": 0.002}, "spin_in_its_sphere_in_HSE06": {"p": 0.001}, "isotropic_a_MHz": {"HSE06": 1.87, "DD-PBE0": 1.83, "r²SCAN": 2.18, "PBEsol": 2.4}, "core's_part_of_a_in_HSE06_MHz": -0.13, "axial_b_MHz": {"HSE06": 0.53, "DD-PBE0": 0.53, "r²SCAN": 0.57, "PBEsol": 0.57}, "principal_values_in_HSE06_MHz": [2.93, 1.49, 1.17], "axis_of_b_in_HSE06": "0.80 -0.60 0.00", "quadrupole_coupling_eQVzz/h_MHz": {"HSE06": 3.7, "DD-PBE0": 3.72, "r²SCAN": 3.73, "PBEsol": 3.43}, "η_in_HSE06": 0.1}], "agreement_between_methods": {"about": "Each is against HSE06. The overlap is 1 − Σ|s − s′|/Σ(|s| + |s′|) over all atoms, and is 1 where their spins are the same. The counts and the mean are over the shells above that have a principal value of 5 MHz or more in HSE06, and the mean is of the changes' sizes, in the principal value whose axis lies nearest to that of HSE06's largest. DD-PBE0 has nearly HSE06's share of exact exchange in this host, so their agreement is little test.", "DD-PBE0": {"overlap_of_the_atoms'_spins": 1.0, "shells_with_the_same_sign_of_a": "7 of 7", "same_strongest_shell": true, "mean_change_in_the_largest_principal_value_percent": 1}, "r²SCAN": {"overlap_of_the_atoms'_spins": 0.99, "shells_with_the_same_sign_of_a": "7 of 7", "same_strongest_shell": true, "mean_change_in_the_largest_principal_value_percent": 13}, "PBEsol": {"overlap_of_the_atoms'_spins": 0.96, "shells_with_the_same_sign_of_a": "7 of 7", "same_strongest_shell": true, "mean_change_in_the_largest_principal_value_percent": 15}}, "host_crystal": {"space_group": "P6_3/mmc", "primitive_cell_Å": ["2.5040 0.0000 0.0000", "-1.2520 2.1685 0.0000", "0.0000 0.0000 6.6610"], "supercell_matrix": [[-2, 3, -1], [-2, 3, 1], [5, 3, -1]], "nearest_image_Å": 12.8}, "run_times": ["a rough start in PBEsol or PBEsol+U, an HSE06 relaxation, and the couplings in HSE06 and then in the three other methods, in VASP (167 atoms): 2,394 s on 16 vCPUs (AMD EPYC)."]}